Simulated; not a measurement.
{"series": "On α-AlF₃(01-12) at its sixfold site, one Al atom takes one OH after another", "what_changes": "their number", "about": "These values are gathered from the members' own records, and the series may have further members that aren't given here. A pair of members is compared in the methods that have both. The methods disagree on it if two put it in opposite orders, each by more than any stated margin, and it's otherwise too close to tell if one is within that margin. Signs are counted likewise. A percentage is null where the mean size is within the margin. Agreement between methods doesn't show that they're right.", "quantities": [{"quantity": "the energy to take up the last ligand from its acid, in eV", "methods_and_checks": ["A model of a step in thermal atomic layer etching. Materials and reagents are varied systematically, so this pair needn't be a known or workable etch. Each value is the energy of its equation's right side less the left, so a large positive one is a very unfavourable step. What isn't in square brackets is a gas. Each gas is the one written molecule, though some would condense or form dimers, as those of Al and Ga do strongly. Plane-wave PAW DFT, with no zero-point terms. Learned potentials proposed the structures, r²SCAN+rVV10 converged them, and any other method is a single point on those. RPBE has no dispersion term, so can put a state that dispersion binds, as it does a large adsorbed molecule, far too high. This sort missed our check against the temperatures at which chlorosilanes and TiCl₄ begin to etch fluoride powders, which tests only an order. Over 17 cases, the energy of an atom's whole removal from one flat face in r²SCAN+rVV10 put 28 of 38 like pairs (74%) in the measured order, where the mark was 75% and chance gives 50%. Those cases rest on seven slabs, and no other ligand or sort of surface was tested. With two or more ligands on the atom, one search alone can miss a far lower form. "], "members": [{"member": "1", "note": "[surface] + H₂O → [Al with 1 OH] + HF.", "r²SCAN+rVV10": 0.09, "HSE06-D3(BJ)": 0.06, "rev-vdW-DF2": 0.04, "RPBE": 0.18, "ωB97M-V": 0.05}, {"member": "2", "note": "[Al with 1 OH] + H₂O → [Al with 2 OH] + HF.", "r²SCAN+rVV10": 0.14, "HSE06-D3(BJ)": 0.1, "rev-vdW-DF2": 0.11, "RPBE": 0.22, "ωB97M-V": 0.11}, {"member": "3", "note": "[Al with 2 OH] + H₂O → [Al with 3 OH] + HF. With 3 OH, 1 of the surface's own F has gone to a new site, and that state's energy includes this, on which the methods can differ much.", "r²SCAN+rVV10": 0.15, "HSE06-D3(BJ)": 0.18, "rev-vdW-DF2": 0.13, "RPBE": 0.37, "ωB97M-V": 0.16}], "agreement": {"margin": 0.03, "all methods but RPBE": {"on_each_member's_sign": {"agree": 3, "disagree": 0}, "on_each_pair's_order": {"agree": 2, "disagree": 0, "too_close_to_tell": 1}}, "all methods": {"on_each_member's_sign": {"agree": 3, "disagree": 0}, "on_each_pair's_order": {"agree": 2, "disagree": 0, "too_close_to_tell": 1}}, "HSE06-D3(BJ) against r²SCAN+rVV10": {"on_each_member's_sign": {"agree": 3, "disagree": 0}, "on_each_pair's_order": {"agree": 2, "disagree": 0, "too_close_to_tell": 1}, "mean_difference": -0.0133, "mean_absolute_difference_as_percent_of_the_mean_size": 26.3, "mean_absolute_difference_in_changes_between_members_as_percent_of_their_mean_size": 116.7}, "rev-vdW-DF2 against r²SCAN+rVV10": {"on_each_member's_sign": {"agree": 3, "disagree": 0}, "on_each_pair's_order": {"agree": 2, "disagree": 0, "too_close_to_tell": 1}, "mean_difference": -0.0333, "mean_absolute_difference_as_percent_of_the_mean_size": 26.3, "mean_absolute_difference_in_changes_between_members_as_percent_of_their_mean_size": 50.0}, "ωB97M-V against r²SCAN+rVV10": {"on_each_member's_sign": {"agree": 3, "disagree": 0}, "on_each_pair's_order": {"agree": 2, "disagree": 0, "too_close_to_tell": 1}, "mean_difference": -0.02, "mean_absolute_difference_as_percent_of_the_mean_size": 21.1, "mean_absolute_difference_in_changes_between_members_as_percent_of_their_mean_size": 83.3}, "RPBE against r²SCAN+rVV10": {"on_each_member's_sign": {"agree": 3, "disagree": 0}, "on_each_pair's_order": {"agree": 2, "disagree": 0, "too_close_to_tell": 1}, "mean_difference": 0.13, "mean_absolute_difference_as_percent_of_the_mean_size": 102.6, "mean_absolute_difference_in_changes_between_members_as_percent_of_their_mean_size": 233.3}}}, {"quantity": "the energy for the atom to leave with its ligands, in eV", "methods_and_checks": ["A model of a step in thermal atomic layer etching. Materials and reagents are varied systematically, so this pair needn't be a known or workable etch. Each value is the energy of its equation's right side less the left, so a large positive one is a very unfavourable step. What isn't in square brackets is a gas. Each gas is the one written molecule, though some would condense or form dimers, as those of Al and Ga do strongly. Plane-wave PAW DFT, with no zero-point terms. Learned potentials proposed the structures, r²SCAN+rVV10 converged them, and any other method is a single point on those. RPBE has no dispersion term, so can put a state that dispersion binds, as it does a large adsorbed molecule, far too high. This sort missed our check against the temperatures at which chlorosilanes and TiCl₄ begin to etch fluoride powders, which tests only an order. Over 17 cases, the energy of an atom's whole removal from one flat face in r²SCAN+rVV10 put 28 of 38 like pairs (74%) in the measured order, where the mark was 75% and chance gives 50%. Those cases rest on seven slabs, and no other ligand or sort of surface was tested. With two or more ligands on the atom, one search alone can miss a far lower form. "], "members": [{"member": "1", "note": "[Al with 1 OH] → [vacancy] + AlF₂(OH). In r²SCAN+rVV10 the vacancy can heal by 0.8 eV.", "r²SCAN+rVV10": 6.13, "HSE06-D3(BJ)": 5.67, "rev-vdW-DF2": 5.21, "RPBE": 3.6, "ωB97M-V": 5.91}, {"member": "2", "note": "[Al with 2 OH] → [vacancy] + AlF(OH)₂. In r²SCAN+rVV10 the vacancy can heal by 0.8 eV.", "r²SCAN+rVV10": 6.47, "HSE06-D3(BJ)": 6.03, "rev-vdW-DF2": 5.57, "RPBE": 3.87, "ωB97M-V": 6.27}, {"member": "3", "note": "[Al with 3 OH] → [vacancy] + Al(OH)₃. With 3 OH, 1 of the surface's own F has gone to a new site, and that state's energy includes this, on which the methods can differ much. In r²SCAN+rVV10 the vacancy can heal by 0.8 eV.", "r²SCAN+rVV10": 6.83, "HSE06-D3(BJ)": 6.35, "rev-vdW-DF2": 5.94, "RPBE": 4.02, "ωB97M-V": 6.61}], "agreement": {"margin": 0.03, "all methods but RPBE": {"on_each_member's_sign": {"agree": 3, "disagree": 0}, "on_each_pair's_order": {"agree": 3, "disagree": 0}}, "all methods": {"on_each_member's_sign": {"agree": 3, "disagree": 0}, "on_each_pair's_order": {"agree": 3, "disagree": 0}}, "HSE06-D3(BJ) against r²SCAN+rVV10": {"on_each_member's_sign": {"agree": 3, "disagree": 0}, "on_each_pair's_order": {"agree": 3, "disagree": 0}, "mean_difference": -0.46, "mean_absolute_difference_as_percent_of_the_mean_size": 7.1, "mean_absolute_difference_in_changes_between_members_as_percent_of_their_mean_size": 5.7}, "rev-vdW-DF2 against r²SCAN+rVV10": {"on_each_member's_sign": {"agree": 3, "disagree": 0}, "on_each_pair's_order": {"agree": 3, "disagree": 0}, "mean_difference": -0.903, "mean_absolute_difference_as_percent_of_the_mean_size": 13.9, "mean_absolute_difference_in_changes_between_members_as_percent_of_their_mean_size": 4.3}, "ωB97M-V against r²SCAN+rVV10": {"on_each_member's_sign": {"agree": 3, "disagree": 0}, "on_each_pair's_order": {"agree": 3, "disagree": 0}, "mean_difference": -0.213, "mean_absolute_difference_as_percent_of_the_mean_size": 3.3, "mean_absolute_difference_in_changes_between_members_as_percent_of_their_mean_size": 2.9}, "RPBE against r²SCAN+rVV10": {"on_each_member's_sign": {"agree": 3, "disagree": 0}, "on_each_pair's_order": {"agree": 3, "disagree": 0}, "mean_difference": -2.65, "mean_absolute_difference_as_percent_of_the_mean_size": 40.9, "mean_absolute_difference_in_changes_between_members_as_percent_of_their_mean_size": 40.0}}}, {"quantity": "the energy of the whole removal from this site, in eV", "methods_and_checks": ["A model of a step in thermal atomic layer etching. Materials and reagents are varied systematically, so this pair needn't be a known or workable etch. Each value is the energy of its equation's right side less the left, so a large positive one is a very unfavourable step. What isn't in square brackets is a gas. Each gas is the one written molecule, though some would condense or form dimers, as those of Al and Ga do strongly. Plane-wave PAW DFT, with no zero-point terms. Learned potentials proposed the structures, r²SCAN+rVV10 converged them, and any other method is a single point on those. RPBE has no dispersion term, so can put a state that dispersion binds, as it does a large adsorbed molecule, far too high. This sort missed our check against the temperatures at which chlorosilanes and TiCl₄ begin to etch fluoride powders, which tests only an order. Over 17 cases, the energy of an atom's whole removal from one flat face in r²SCAN+rVV10 put 28 of 38 like pairs (74%) in the measured order, where the mark was 75% and chance gives 50%. Those cases rest on seven slabs, and no other ligand or sort of surface was tested. With two or more ligands on the atom, one search alone can miss a far lower form. "], "members": [{"member": "1", "note": "[surface] + H₂O → [vacancy] + AlF₂(OH) + HF. In r²SCAN+rVV10 the vacancy can heal by 0.8 eV.", "r²SCAN+rVV10": 6.21, "HSE06-D3(BJ)": 5.73, "rev-vdW-DF2": 5.25, "RPBE": 3.78, "ωB97M-V": 5.96}, {"member": "2", "note": "[surface] + 2 H₂O → [vacancy] + AlF(OH)₂ + 2 HF. In r²SCAN+rVV10 the vacancy can heal by 0.8 eV.", "r²SCAN+rVV10": 6.7, "HSE06-D3(BJ)": 6.19, "rev-vdW-DF2": 5.72, "RPBE": 4.27, "ωB97M-V": 6.43}, {"member": "3", "note": "[surface] + 3 H₂O → [vacancy] + Al(OH)₃ + 3 HF. In r²SCAN+rVV10 the vacancy can heal by 0.8 eV.", "r²SCAN+rVV10": 7.21, "HSE06-D3(BJ)": 6.68, "rev-vdW-DF2": 6.22, "RPBE": 4.79, "ωB97M-V": 6.92}], "agreement": {"margin": 0.03, "all methods but RPBE": {"on_each_member's_sign": {"agree": 3, "disagree": 0}, "on_each_pair's_order": {"agree": 3, "disagree": 0}}, "all methods": {"on_each_member's_sign": {"agree": 3, "disagree": 0}, "on_each_pair's_order": {"agree": 3, "disagree": 0}}, "HSE06-D3(BJ) against r²SCAN+rVV10": {"on_each_member's_sign": {"agree": 3, "disagree": 0}, "on_each_pair's_order": {"agree": 3, "disagree": 0}, "mean_difference": -0.507, "mean_absolute_difference_as_percent_of_the_mean_size": 7.6, "mean_absolute_difference_in_changes_between_members_as_percent_of_their_mean_size": 5.0}, "rev-vdW-DF2 against r²SCAN+rVV10": {"on_each_member's_sign": {"agree": 3, "disagree": 0}, "on_each_pair's_order": {"agree": 3, "disagree": 0}, "mean_difference": -0.977, "mean_absolute_difference_as_percent_of_the_mean_size": 14.6, "mean_absolute_difference_in_changes_between_members_as_percent_of_their_mean_size": 3.0}, "ωB97M-V against r²SCAN+rVV10": {"on_each_member's_sign": {"agree": 3, "disagree": 0}, "on_each_pair's_order": {"agree": 3, "disagree": 0}, "mean_difference": -0.27, "mean_absolute_difference_as_percent_of_the_mean_size": 4.0, "mean_absolute_difference_in_changes_between_members_as_percent_of_their_mean_size": 4.0}, "RPBE against r²SCAN+rVV10": {"on_each_member's_sign": {"agree": 3, "disagree": 0}, "on_each_pair's_order": {"agree": 3, "disagree": 0}, "mean_difference": -2.43, "mean_absolute_difference_as_percent_of_the_mean_size": 36.2, "mean_absolute_difference_in_changes_between_members_as_percent_of_their_mean_size": 1.0}}}, {"quantity": "the energy of the whole removal from the bulk crystal, in eV", "methods_and_checks": ["A model of a step in thermal atomic layer etching. Materials and reagents are varied systematically, so this pair needn't be a known or workable etch. Each value is the energy of its equation's right side less the left, so a large positive one is a very unfavourable step. What isn't in square brackets is a gas. Each gas is the one written molecule, though some would condense or form dimers, as those of Al and Ga do strongly. Plane-wave PAW DFT, with no zero-point terms. Learned potentials proposed the structures, r²SCAN+rVV10 converged them, and any other method is a single point on those. RPBE has no dispersion term, so can put a state that dispersion binds, as it does a large adsorbed molecule, far too high. This sort missed our check against the temperatures at which chlorosilanes and TiCl₄ begin to etch fluoride powders, which tests only an order. Over 17 cases, the energy of an atom's whole removal from one flat face in r²SCAN+rVV10 put 28 of 38 like pairs (74%) in the measured order, where the mark was 75% and chance gives 50%. Those cases rest on seven slabs, and no other ligand or sort of surface was tested. With two or more ligands on the atom, one search alone can miss a far lower form. "], "members": [{"member": "1", "note": "[Al's share of the crystal] + H₂O → AlF₂(OH) + HF.", "r²SCAN+rVV10": 3.88, "HSE06-D3(BJ)": 3.56, "rev-vdW-DF2": 3.27, "RPBE": 2.27, "ωB97M-V": 3.69}, {"member": "2", "note": "[Al's share of the crystal] + 2 H₂O → AlF(OH)₂ + 2 HF.", "r²SCAN+rVV10": 4.37, "HSE06-D3(BJ)": 4.03, "rev-vdW-DF2": 3.74, "RPBE": 2.76, "ωB97M-V": 4.16}, {"member": "3", "note": "[Al's share of the crystal] + 3 H₂O → Al(OH)₃ + 3 HF.", "r²SCAN+rVV10": 4.88, "HSE06-D3(BJ)": 4.52, "rev-vdW-DF2": 4.24, "RPBE": 3.28, "ωB97M-V": 4.65}], "agreement": {"margin": 0.03, "all methods but RPBE": {"on_each_member's_sign": {"agree": 3, "disagree": 0}, "on_each_pair's_order": {"agree": 3, "disagree": 0}}, "all methods": {"on_each_member's_sign": {"agree": 3, "disagree": 0}, "on_each_pair's_order": {"agree": 3, "disagree": 0}}, "HSE06-D3(BJ) against r²SCAN+rVV10": {"on_each_member's_sign": {"agree": 3, "disagree": 0}, "on_each_pair's_order": {"agree": 3, "disagree": 0}, "mean_difference": -0.34, "mean_absolute_difference_as_percent_of_the_mean_size": 7.8, "mean_absolute_difference_in_changes_between_members_as_percent_of_their_mean_size": 4.0}, "rev-vdW-DF2 against r²SCAN+rVV10": {"on_each_member's_sign": {"agree": 3, "disagree": 0}, "on_each_pair's_order": {"agree": 3, "disagree": 0}, "mean_difference": -0.627, "mean_absolute_difference_as_percent_of_the_mean_size": 14.3, "mean_absolute_difference_in_changes_between_members_as_percent_of_their_mean_size": 3.0}, "ωB97M-V against r²SCAN+rVV10": {"on_each_member's_sign": {"agree": 3, "disagree": 0}, "on_each_pair's_order": {"agree": 3, "disagree": 0}, "mean_difference": -0.21, "mean_absolute_difference_as_percent_of_the_mean_size": 4.8, "mean_absolute_difference_in_changes_between_members_as_percent_of_their_mean_size": 4.0}, "RPBE against r²SCAN+rVV10": {"on_each_member's_sign": {"agree": 3, "disagree": 0}, "on_each_pair's_order": {"agree": 3, "disagree": 0}, "mean_difference": -1.61, "mean_absolute_difference_as_percent_of_the_mean_size": 36.7, "mean_absolute_difference_in_changes_between_members_as_percent_of_their_mean_size": 1.0}}}]}